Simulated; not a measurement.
{"material": "amorphous LuPO₄ on 4H-SiC", "family": "amorphous insulators on GaN and silicon carbide", "design": {"channel": "4H-SiC", "host": "Lu", "guest": "P", "share": 0.5, "nitrogen": 0}, "what": "one periodic stack of amorphous LuPO₄ and 4H-SiC(0001), with two interfaces", "formula": "Lu16C120H24O76P16Si120", "method": "Quenched from the melt with the learned potential PET-MAD, and partly relaxed in r²SCAN with the channel's inner planes held. The barriers use this stack's line-up, HSE06 edges for the channel, and dielectric-dependent PBE0 edges for the vibrating glass. The channel is two mirrored halves, whose backs are capped with hydrogen and face each other across a gap.", "check_against_measurements": {"summary": "Barriers for holes were compared with 18 photoemission values from three groups, mostly of simple oxides on GaN. A change of insulator within one group's values was 0.63 eV off, against 1.03 eV for predicting no change, but among the metal oxides alone it was hardly better than predicting no change. Barriers for electrons failed the same check (1.6 eV off, no better than no change), and oxynitrides, the interface's own dipole and the other properties are unchecked.", "properties": {"barrier for holes": {"bar": "missed, with an error in a change of 0.63 eV, where 0.5 was allowed and predicting no change gives 1.03", "least_change_taken_as_resolved": "0.65 eV"}}, "failed": {"barrier for electrons": "an error in a change of 1.63 eV, against a bar of 0.50 and 1.60 for predicting no change"}}, "known_limit": "Against 12 measured cases on GaN and SiC, ten of this method's conduction edges were within about 0.8 eV, as often high as low. MgO's was about 3 eV too low, and that of an oxide of Al and Ti 1.5 eV too high. So a change in the barrier for electrons between insulators was no better than predicting none.", "caveats": ["By our own rule, a cell is partly crystallised if its cations' strongest Bragg peak is over half a perfect crystal's. Glassy ones have 0.15 to 0.4 of it, and some lie between.", "The hybrid's gaps of these glasses can miss those of real films by about 2 eV either way. Silica's is 9.9 eV against a measured 8.9 (Afanas'ev and Stesmans, 2000), and MgO's barriers on GaN are 2.3 eV for holes and 0.1 for electrons, against a measured 1.2 and 2.8 (Supardan and colleagues, 2019)."], "quench_ps": 13.8, "partly_crystallised": false, "strongest_bragg_peak_of_the_cations": 0.281, "barriers_ev": {"electrons": 3.582, "holes": 1.398}, "r2scan_gap_at_one_k_point_ev": 2.279, "largest_force_left_ev_angstrom": 0.038, "structure_from_learned_potential": {"lattice_angstrom": [[9.228, 5.328, 0.0], [-9.228, 5.328, 0.0], [0.0, 0.0, 44.504]], "sites_fractional": [["Si", 0.0012, 0.5064, 0.616], ["Si", 0.1609, 0.8332, 0.6135], ["Si", 0.9964, 0.0002, 0.6128], ["Si", 0.1637, 0.3306, 0.6186], ["Si", 0.3358, 0.6687, 0.6151], ["Si", 0.3319, 0.1683, 0.6185], ["Si", 0.499, 0.5011, 0.616], ["Si", 0.6671, 0.836, 0.6127], ["Si", 0.5001, 0.0049, 0.6188], ["Si", 0.6655, 0.3333, 0.6174], ["Si", 0.8276, 0.6701, 0.6124], ["Si", 0.8342, 0.1687, 0.6156], ["C", 0.1678, 0.669, 0.6017], ["C", 0.3315, 0.0007, 0.6036], ["C", 0.1657, 0.1661, 0.6024], ["C", 0.3303, 0.4993, 0.6026], ["C", 0.5003, 0.8379, 0.6025], ["C", 0.4987, 0.3324, 0.6025], ["C", 0.6624, 0.6676, 0.5996], ["C", 0.8329, 0.0026, 0.5999], ["C", 0.6654, 0.1677, 0.6023], ["C", 0.8324, 0.5027, 0.6028], ["C", 0.9971, 0.8341, 0.5996], ["C", 0.0009, 0.3389, 0.603], ["Si", 0.1669, 0.6665, 0.5588], ["Si", 0.3337, 0.001, 0.5599], ["Si", 0.1671, 0.167, 0.5595], ["Si", 0.3323, 0.4993, 0.5597], ["Si", 0.5001, 0.8347, 0.5593], ["Si", 0.4994, 0.3325, 0.5599], ["Si", 0.6655, 0.6664, 0.558], ["Si", 0.8333, 0.0008, 0.5582], ["Si", 0.6658, 0.1666, 0.5598], ["Si", 0.8327, 0.4995, 0.5593], ["Si", 0.9997, 0.8338, 0.5578], ["Si", 0.0005, 0.3348, 0.5598], ["C", 0.1667, 0.5, 0.5452], ["C", 0.3333, 0.8333, 0.5452], ["C", 0.1667, 1.0, 0.5452], ["C", 0.3333, 0.3333, 0.5452], ["C", 0.5, 0.6667, 0.5452], ["C", 0.5, 0.1667, 0.5452], ["C", 0.6667, 0.5, 0.5452], ["C", 0.8333, 0.8333, 0.5452], ["C", 0.6667, 1.0, 0.5452], ["C", 0.8333, 0.3333, 0.5452], ["C", 0.0, 0.6667, 0.5452], ["C", 0.0, 0.1667, 0.5452], ["Si", 0.1667, 0.5, 0.5026], ["Si", 0.3333, 0.8333, 0.5026], ["Si", 0.1667, 1.0, 0.5026], ["Si", 0.3333, 0.3333, 0.5026], ["Si", 0.5, 0.6667, 0.5026], ["Si", 0.5, 0.1667, 0.5026], ["Si", 0.6667, 0.5, 0.5026], ["Si", 0.8333, 0.8333, 0.5026], ["Si", 0.6667, 1.0, 0.5026], ["Si", 0.8333, 0.3333, 0.5026], ["Si", 0.0, 0.6667, 0.5026], ["Si", 0.0, 0.1667, 0.5026], ["C", 0.1667, 0.6667, 0.4884], ["C", 0.3333, 0.0, 0.4884], ["C", 0.1667, 0.1667, 0.4884], ["C", 0.3333, 0.5, 0.4884], ["C", 0.5, 0.8333, 0.4884], ["C", 0.5, 0.3333, 0.4884], ["C", 0.6667, 0.6667, 0.4884], ["C", 0.8333, 0.0, 0.4884], ["C", 0.6667, 0.1667, 0.4884], ["C", 0.8333, 0.5, 0.4884], ["C", 0.0, 0.8333, 0.4884], ["C", 0.0, 0.3333, 0.4884], ["Si", 0.1667, 0.6667, 0.446], ["Si", 0.3333, 0.0, 0.446], ["Si", 0.1667, 0.1667, 0.446], ["Si", 0.3333, 0.5, 0.446], ["Si", 0.5, 0.8333, 0.446], ["Si", 0.5, 0.3333, 0.446], ["Si", 0.6667, 0.6667, 0.446], ["Si", 0.8333, 0.0, 0.446], ["Si", 0.6667, 0.1667, 0.446], ["Si", 0.8333, 0.5, 0.446], ["Si", 0.0, 0.8333, 0.446], ["Si", 0.0, 0.3333, 0.446], ["C", 1.0, 0.5, 0.432], ["C", 0.1667, 0.8333, 0.432], ["C", 0.0, 0.0, 0.432], ["C", 0.1667, 0.3333, 0.432], ["C", 0.3333, 0.6667, 0.432], ["C", 0.3333, 0.1667, 0.432], ["C", 0.5, 0.5, 0.432], ["C", 0.6667, 0.8333, 0.432], ["C", 0.5, 1.0, 0.432], ["C", 0.6667, 0.3333, 0.432], ["C", 0.8333, 0.6667, 0.432], ["C", 0.8333, 0.1667, 0.432], ["Si", 1.0, 0.5, 0.3895], ["Si", 0.1667, 0.8333, 0.3895], ["Si", 0.0, 0.0, 0.3895], ["Si", 0.1667, 0.3333, 0.3895], ["Si", 0.3333, 0.6667, 0.3895], ["Si", 0.3333, 0.1667, 0.3895], ["Si", 0.5, 0.5, 0.3895], ["Si", 0.6667, 0.8333, 0.3895], ["Si", 0.5, 1.0, 0.3895], ["Si", 0.6667, 0.3333, 0.3895], ["Si", 0.8333, 0.6667, 0.3895], ["Si", 0.8333, 0.1667, 0.3895], ["C", 0.1667, 0.6667, 0.3753], ["C", 0.3333, 0.0, 0.3753], ["C", 0.1667, 0.1667, 0.3753], ["C", 0.3333, 0.5, 0.3753], ["C", 0.5, 0.8333, 0.3753], ["C", 0.5, 0.3333, 0.3753], ["C", 0.6667, 0.6667, 0.3753], ["C", 0.8333, 0.0, 0.3753], ["C", 0.6667, 0.1667, 0.3753], ["C", 0.8333, 0.5, 0.3753], ["C", 0.0, 0.8333, 0.3753], ["C", 0.0, 0.3333, 0.3753], ["H", 0.1667, 0.6667, 0.3512], ["H", 0.3333, 0.0, 0.3512], ["H", 0.1667, 0.1667, 0.3512], ["H", 0.3333, 0.5, 0.3512], ["H", 0.5, 0.8333, 0.3512], ["H", 0.5, 0.3333, 0.3512], ["H", 0.6667, 0.6667, 0.3512], ["H", 0.8333, 0.0, 0.3512], ["H", 0.6667, 0.1667, 0.3512], ["H", 0.8333, 0.5, 0.3512], ["H", 0.0, 0.8333, 0.3512], ["H", 0.0, 0.3333, 0.3512], ["Si", 0.9999, 0.4988, 0.9985], ["Si", 0.1733, 0.8371, 0.0021], ["Si", 0.0045, 0.0059, 0.9999], ["Si", 0.1661, 0.3284, 0.9987], ["Si", 0.3312, 0.6673, 0.9972], ["Si", 0.3357, 0.163, 0.0037], ["Si", 0.5039, 0.4989, 0.0006], ["Si", 0.6678, 0.8341, 0.0007], ["Si", 0.5012, 0.0014, 0.0026], ["Si", 0.6671, 0.3355, 0.001], ["Si", 0.8379, 0.6702, 0.0028], ["Si", 0.8316, 0.1693, 0.9993], ["C", 0.166, 0.6666, 0.0137], ["C", 0.3355, 0.9989, 0.0172], ["C", 0.1698, 0.1675, 0.0148], ["C", 0.3347, 0.4996, 0.0115], ["C", 0.5002, 0.8326, 0.0135], ["C", 0.5008, 0.3333, 0.015], ["C", 0.6679, 0.6672, 0.0145], ["C", 0.835, 0.0014, 0.0134], ["C", 0.6661, 0.1694, 0.0147], ["C", 0.8342, 0.5003, 0.0142], ["C", 0.0051, 0.8385, 0.014], ["C", 0.0027, 0.3338, 0.0134], ["Si", 0.1666, 0.6663, 0.0563], ["Si", 0.3335, 0.9994, 0.0583], ["Si", 0.1666, 0.167, 0.0571], ["Si", 0.333, 0.4999, 0.0557], ["Si", 0.4996, 0.8328, 0.0565], ["Si", 0.5003, 0.3335, 0.0574], ["Si", 0.6664, 0.6667, 0.0571], ["Si", 0.8337, 0.0005, 0.0564], ["Si", 0.6667, 0.1675, 0.057], ["Si", 0.8337, 0.4996, 0.0568], ["Si", 0.0012, 0.8347, 0.057], ["Si", 0.0009, 0.3337, 0.056], ["C", 0.1667, 0.5, 0.0706], ["C", 0.3333, 0.8333, 0.0706], ["C", 0.1667, 1.0, 0.0706], ["C", 0.3333, 0.3333, 0.0706], ["C", 0.5, 0.6667, 0.0706], ["C", 0.5, 0.1667, 0.0706], ["C", 0.6667, 0.5, 0.0706], ["C", 0.8333, 0.8333, 0.0706], ["C", 0.6667, 1.0, 0.0706], ["C", 0.8333, 0.3333, 0.0706], ["C", 0.0, 0.6667, 0.0706], ["C", 0.0, 0.1667, 0.0706], ["Si", 0.1667, 0.5, 0.1132], ["Si", 0.3333, 0.8333, 0.1132], ["Si", 0.1667, 1.0, 0.1132], ["Si", 0.3333, 0.3333, 0.1132], ["Si", 0.5, 0.6667, 0.1132], ["Si", 0.5, 0.1667, 0.1132], ["Si", 0.6667, 0.5, 0.1132], ["Si", 0.8333, 0.8333, 0.1132], ["Si", 0.6667, 1.0, 0.1132], ["Si", 0.8333, 0.3333, 0.1132], ["Si", 0.0, 0.6667, 0.1132], ["Si", 0.0, 0.1667, 0.1132], ["C", 0.1667, 0.6667, 0.1273], ["C", 0.3333, 0.0, 0.1273], ["C", 0.1667, 0.1667, 0.1273], ["C", 0.3333, 0.5, 0.1273], ["C", 0.5, 0.8333, 0.1273], ["C", 0.5, 0.3333, 0.1273], ["C", 0.6667, 0.6667, 0.1273], ["C", 0.8333, 0.0, 0.1273], ["C", 0.6667, 0.1667, 0.1273], ["C", 0.8333, 0.5, 0.1273], ["C", 0.0, 0.8333, 0.1273], ["C", 0.0, 0.3333, 0.1273], ["Si", 0.1667, 0.6667, 0.1697], ["Si", 0.3333, 0.0, 0.1697], ["Si", 0.1667, 0.1667, 0.1697], ["Si", 0.3333, 0.5, 0.1697], ["Si", 0.5, 0.8333, 0.1697], ["Si", 0.5, 0.3333, 0.1697], ["Si", 0.6667, 0.6667, 0.1697], ["Si", 0.8333, 0.0, 0.1697], ["Si", 0.6667, 0.1667, 0.1697], ["Si", 0.8333, 0.5, 0.1697], ["Si", 0.0, 0.8333, 0.1697], ["Si", 0.0, 0.3333, 0.1697], ["C", 1.0, 0.5, 0.1838], ["C", 0.1667, 0.8333, 0.1838], ["C", 0.0, 0.0, 0.1838], ["C", 0.1667, 0.3333, 0.1838], ["C", 0.3333, 0.6667, 0.1838], ["C", 0.3333, 0.1667, 0.1838], ["C", 0.5, 0.5, 0.1838], ["C", 0.6667, 0.8333, 0.1838], ["C", 0.5, 1.0, 0.1838], ["C", 0.6667, 0.3333, 0.1838], ["C", 0.8333, 0.6667, 0.1838], ["C", 0.8333, 0.1667, 0.1838], ["Si", 1.0, 0.5, 0.2263], ["Si", 0.1667, 0.8333, 0.2263], ["Si", 0.0, 0.0, 0.2263], ["Si", 0.1667, 0.3333, 0.2263], ["Si", 0.3333, 0.6667, 0.2263], ["Si", 0.3333, 0.1667, 0.2263], ["Si", 0.5, 0.5, 0.2263], ["Si", 0.6667, 0.8333, 0.2263], ["Si", 0.5, 1.0, 0.2263], ["Si", 0.6667, 0.3333, 0.2263], ["Si", 0.8333, 0.6667, 0.2263], ["Si", 0.8333, 0.1667, 0.2263], ["C", 0.1667, 0.6667, 0.2405], ["C", 0.3333, 0.0, 0.2405], ["C", 0.1667, 0.1667, 0.2405], ["C", 0.3333, 0.5, 0.2405], ["C", 0.5, 0.8333, 0.2405], ["C", 0.5, 0.3333, 0.2405], ["C", 0.6667, 0.6667, 0.2405], ["C", 0.8333, 0.0, 0.2405], ["C", 0.6667, 0.1667, 0.2405], ["C", 0.8333, 0.5, 0.2405], ["C", 0.0, 0.8333, 0.2405], ["C", 0.0, 0.3333, 0.2405], ["H", 0.1667, 0.6667, 0.2645], ["H", 0.3333, 0.0, 0.2645], ["H", 0.1667, 0.1667, 0.2645], ["H", 0.3333, 0.5, 0.2645], ["H", 0.5, 0.8333, 0.2645], ["H", 0.5, 0.3333, 0.2645], ["H", 0.6667, 0.6667, 0.2645], ["H", 0.8333, 0.0, 0.2645], ["H", 0.6667, 0.1667, 0.2645], ["H", 0.8333, 0.5, 0.2645], ["H", 0.0, 0.8333, 0.2645], ["H", 0.0, 0.3333, 0.2645], ["O", 0.9837, 0.0539, 0.7315], ["O", 0.562, 0.2744, 0.8589], ["Lu", 0.3547, 0.1851, 0.8811], ["Lu", 0.1488, 0.1547, 0.687], ["O", 0.2868, 0.3213, 0.8602], ["Lu", 0.0338, 0.3859, 0.7861], ["O", 0.1585, 0.2969, 0.9618], ["O", 0.4065, 0.1823, 0.7684], ["O", 0.6038, 0.1265, 0.7691], ["O", 0.9927, 0.548, 0.8074], ["O", 0.9749, 0.1547, 0.9206], ["P", 0.3332, 0.6908, 0.6866], ["O", 0.5189, 0.4962, 0.7602], ["O", 0.9567, 0.6728, 0.6961], ["O", 0.2645, 0.5419, 0.6989], ["O", 0.9909, 0.4978, 0.9624], ["O", 0.1242, 0.8138, 0.6506], ["O", 0.1543, 0.3058, 0.654], ["O", 0.3169, 0.6689, 0.9616], ["P", 0.8111, 0.8749, 0.8414], ["O", 0.871, 0.4331, 0.7613], ["O", 0.8125, 0.8071, 0.9225], ["O", 0.5422, 0.6721, 0.9167], ["O", 0.0132, 0.5428, 0.6544], ["O", 0.7385, 0.2221, 0.8303], ["Lu", 0.6976, 0.1695, 0.6815], ["O", 0.4028, 0.4902, 0.8162], ["Lu", 0.6853, 0.0261, 0.8059], ["Lu", 0.628, 0.3354, 0.7542], ["P", 0.902, 0.5648, 0.7823], ["O", 0.2131, 0.7446, 0.886], ["O", 0.7218, 0.5382, 0.9234], ["O", 0.8237, 0.6984, 0.6495], ["Lu", 0.3084, 0.4566, 0.7374], ["O", 0.8179, 0.1539, 0.719], ["O", 0.878, 0.1434, 0.774], ["O", 0.8385, 0.449, 0.8605], ["P", 0.3471, 0.0096, 0.9511], ["P", 0.6219, 0.5988, 0.7344], ["O", 0.6718, 0.9366, 0.9129], ["O", 0.4061, 0.9915, 0.8049], ["O", 0.1386, 0.4052, 0.8303], ["P", 0.288, 0.857, 0.86], ["O", 0.7248, 0.2157, 0.8879], ["Lu", 0.9708, 0.8381, 0.7311], ["Lu", 0.8731, 0.2775, 0.9223], ["O", 0.2306, 0.5535, 0.7702], ["O", 0.3464, 0.6856, 0.6521], ["Lu", 0.5393, 0.7814, 0.8731], ["O", 0.2552, 0.9782, 0.8608], ["Lu", 0.1528, 0.6436, 0.9299], ["O", 0.0695, 0.3089, 0.7413], ["O", 0.326, 0.3001, 0.7109], ["O", 0.1624, 0.972, 0.7061], ["P", 0.8529, 0.692, 0.9318], ["P", 0.0607, 0.6834, 0.6731], ["Lu", 0.5118, 0.3679, 0.6832], ["O", 0.847, 0.6874, 0.9663], ["P", 0.2969, 0.4469, 0.8422], ["O", 0.5479, 0.2023, 0.7102], ["Lu", 0.0682, 0.5403, 0.8582], ["O", 0.4509, 0.8238, 0.7013], ["O", 0.3443, 0.1403, 0.967], ["O", 0.023, 0.0255, 0.963], ["O", 0.7505, 0.5345, 0.7913], ["O", 0.5218, 0.614, 0.7131], ["O", 0.3302, 0.1692, 0.6556], ["O", 0.2047, 0.153, 0.9207], ["O", 0.2062, 0.8686, 0.9643], ["O", 0.3551, 0.0134, 0.9185], ["O", 0.5114, 0.5106, 0.6515], ["Lu", 0.3634, 0.9874, 0.7024], ["O", 0.9954, 0.7115, 0.7668], ["O", 0.6577, 0.3492, 0.963], ["O", 0.5025, 0.0151, 0.6557], ["O", 0.3349, 0.5806, 0.8622], ["O", 0.6717, 0.3323, 0.6542], ["O", 0.6644, 0.8238, 0.9639], ["O", 0.4791, 0.0052, 0.9655], ["O", 0.8105, 0.8826, 0.8064], ["O", 0.45, 0.9098, 0.8609], ["O", 0.6908, 0.8385, 0.6503], ["O", 0.204, 0.7294, 0.6913], ["O", 0.9894, 0.7155, 0.9193], ["P", 0.6628, 0.811, 0.9292], ["P", 0.8226, 0.8327, 0.6632], ["O", 0.6807, 0.5064, 0.7195], ["O", 0.736, 0.9651, 0.8504], ["O", 0.3519, 0.9296, 0.7517], ["O", 0.5217, 0.8009, 0.7971], ["P", 0.0924, 0.1582, 0.9391], ["Lu", 0.6153, 0.6591, 0.7996], ["Lu", 0.3111, 0.7598, 0.7895], ["O", 0.2162, 0.7508, 0.8329], ["O", 0.737, 0.7321, 0.7508], ["O", 0.967, 0.9705, 0.651], ["O", 0.5284, 0.4903, 0.9633], ["P", 0.7132, 0.2904, 0.859], ["O", 0.8112, 0.1731, 0.9645], ["O", 0.9451, 0.9081, 0.8571], ["O", 0.6757, 0.7144, 0.8476], ["P", 0.4368, 0.0596, 0.7741], ["P", 0.5892, 0.4175, 0.9418], ["P", 0.9294, 0.1574, 0.7408], ["O", 0.0528, 0.4614, 0.9032], ["O", 0.8382, 0.161, 0.6513], ["O", 0.8222, 0.8336, 0.6961], ["O", 0.489, 0.3194, 0.9195]]}, "structure_after_r2scan": {"lattice_angstrom": [[9.228, 5.328, 0.0], [-9.228, 5.328, 0.0], [0.0, 0.0, 44.504]], "sites_fractional": [["Si", 0.0012, 0.504, 0.6157], ["Si", 0.1609, 0.8308, 0.6136], ["Si", 0.9959, 0.9983, 0.6128], ["Si", 0.1631, 0.3282, 0.6186], ["Si", 0.3353, 0.6664, 0.6151], ["Si", 0.3317, 0.1667, 0.6181], ["Si", 0.4989, 0.4994, 0.6159], ["Si", 0.6668, 0.8338, 0.6127], ["Si", 0.4998, 0.0027, 0.6188], ["Si", 0.6654, 0.3317, 0.6172], ["Si", 0.8277, 0.6682, 0.6122], ["Si", 0.8336, 0.167, 0.6155], ["C", 0.1678, 0.6673, 0.6015], ["C", 0.331, 0.9987, 0.6035], ["C", 0.1651, 0.1642, 0.6021], ["C", 0.33, 0.4977, 0.6025], ["C", 0.4999, 0.8357, 0.6025], ["C", 0.4987, 0.3312, 0.6023], ["C", 0.6625, 0.6661, 0.5995], ["C", 0.8324, 0.0008, 0.5999], ["C", 0.665, 0.1661, 0.6021], ["C", 0.8326, 0.5013, 0.6026], ["C", 0.9975, 0.8327, 0.5997], ["C", 0.0006, 0.3369, 0.6028], ["Si", 0.167, 0.6662, 0.5589], ["Si", 0.3336, 0.0004, 0.56], ["Si", 0.1669, 0.1665, 0.5596], ["Si", 0.3322, 0.4989, 0.5599], ["Si", 0.5002, 0.8343, 0.5594], ["Si", 0.4994, 0.3322, 0.5599], ["Si", 0.6653, 0.6661, 0.5582], ["Si", 0.8332, 0.0005, 0.5583], ["Si", 0.6657, 0.1663, 0.5598], ["Si", 0.8327, 0.4993, 0.5594], ["Si", 0.9998, 0.8337, 0.558], ["Si", 0.0006, 0.3345, 0.5599], ["C", 0.1667, 0.5, 0.5452], ["C", 0.3333, 0.8333, 0.5452], ["C", 0.1667, 1.0, 0.5452], ["C", 0.3333, 0.3333, 0.5452], ["C", 0.5, 0.6667, 0.5452], ["C", 0.5, 0.1667, 0.5452], ["C", 0.6667, 0.5, 0.5452], ["C", 0.8333, 0.8333, 0.5452], ["C", 0.6667, 1.0, 0.5452], ["C", 0.8333, 0.3333, 0.5452], ["C", 0.0, 0.6667, 0.5452], ["C", 0.0, 0.1667, 0.5452], ["Si", 0.1667, 0.5, 0.5026], ["Si", 0.3333, 0.8333, 0.5026], ["Si", 0.1667, 1.0, 0.5026], ["Si", 0.3333, 0.3333, 0.5026], ["Si", 0.5, 0.6667, 0.5026], ["Si", 0.5, 0.1667, 0.5026], ["Si", 0.6667, 0.5, 0.5026], ["Si", 0.8333, 0.8333, 0.5026], ["Si", 0.6667, 1.0, 0.5026], ["Si", 0.8333, 0.3333, 0.5026], ["Si", 0.0, 0.6667, 0.5026], ["Si", 0.0, 0.1667, 0.5026], ["C", 0.1667, 0.6667, 0.4884], ["C", 0.3333, 0.0, 0.4884], ["C", 0.1667, 0.1667, 0.4884], ["C", 0.3333, 0.5, 0.4884], ["C", 0.5, 0.8333, 0.4884], ["C", 0.5, 0.3333, 0.4884], ["C", 0.6667, 0.6667, 0.4884], ["C", 0.8333, 0.0, 0.4884], ["C", 0.6667, 0.1667, 0.4884], ["C", 0.8333, 0.5, 0.4884], ["C", 0.0, 0.8333, 0.4884], ["C", 0.0, 0.3333, 0.4884], ["Si", 0.1667, 0.6667, 0.446], ["Si", 0.3333, 0.0, 0.446], ["Si", 0.1667, 0.1667, 0.446], ["Si", 0.3333, 0.5, 0.446], ["Si", 0.5, 0.8333, 0.446], ["Si", 0.5, 0.3333, 0.446], ["Si", 0.6667, 0.6667, 0.446], ["Si", 0.8333, 0.0, 0.446], ["Si", 0.6667, 0.1667, 0.446], ["Si", 0.8333, 0.5, 0.446], ["Si", 0.0, 0.8333, 0.446], ["Si", 0.0, 0.3333, 0.446], ["C", 1.0, 0.5, 0.432], ["C", 0.1667, 0.8333, 0.432], ["C", 0.0, 0.0, 0.432], ["C", 0.1667, 0.3333, 0.432], ["C", 0.3333, 0.6667, 0.432], ["C", 0.3333, 0.1667, 0.432], ["C", 0.5, 0.5, 0.432], ["C", 0.6667, 0.8333, 0.432], ["C", 0.5, 1.0, 0.432], ["C", 0.6667, 0.3333, 0.432], ["C", 0.8333, 0.6667, 0.432], ["C", 0.8333, 0.1667, 0.432], ["Si", 1.0, 0.5, 0.3895], ["Si", 0.1667, 0.8333, 0.3895], ["Si", 0.0, 0.0, 0.3895], ["Si", 0.1667, 0.3333, 0.3895], ["Si", 0.3333, 0.6667, 0.3895], ["Si", 0.3333, 0.1667, 0.3895], ["Si", 0.5, 0.5, 0.3895], ["Si", 0.6667, 0.8333, 0.3895], ["Si", 0.5, 1.0, 0.3895], ["Si", 0.6667, 0.3333, 0.3895], ["Si", 0.8333, 0.6667, 0.3895], ["Si", 0.8333, 0.1667, 0.3895], ["C", 0.1667, 0.6667, 0.3753], ["C", 0.3333, 0.0, 0.3753], ["C", 0.1667, 0.1667, 0.3753], ["C", 0.3333, 0.5, 0.3753], ["C", 0.5, 0.8333, 0.3753], ["C", 0.5, 0.3333, 0.3753], ["C", 0.6667, 0.6667, 0.3753], ["C", 0.8333, 0.0, 0.3753], ["C", 0.6667, 0.1667, 0.3753], ["C", 0.8333, 0.5, 0.3753], ["C", 0.0, 0.8333, 0.3753], ["C", 0.0, 0.3333, 0.3753], ["H", 0.1667, 0.6667, 0.3512], ["H", 0.3333, 0.0, 0.3512], ["H", 0.1667, 0.1667, 0.3512], ["H", 0.3333, 0.5, 0.3512], ["H", 0.5, 0.8333, 0.3512], ["H", 0.5, 0.3333, 0.3512], ["H", 0.6667, 0.6667, 0.3512], ["H", 0.8333, 0.0, 0.3512], ["H", 0.6667, 0.1667, 0.3512], ["H", 0.8333, 0.5, 0.3512], ["H", 0.0, 0.8333, 0.3512], ["H", 0.0, 0.3333, 0.3512], ["Si", 0.9993, 0.498, 0.9983], ["Si", 0.1724, 0.8357, 0.0018], ["Si", 0.0038, 0.0046, 0.9998], ["Si", 0.1654, 0.327, 0.9984], ["Si", 0.3306, 0.6657, 0.9969], ["Si", 0.3351, 0.1619, 0.0033], ["Si", 0.5031, 0.4975, 0.0002], ["Si", 0.6676, 0.8334, 0.0005], ["Si", 0.501, 0.0003, 0.0022], ["Si", 0.667, 0.3348, 0.0008], ["Si", 0.8369, 0.669, 0.0025], ["Si", 0.831, 0.1682, 0.999], ["C", 0.1659, 0.6658, 0.0136], ["C", 0.3351, 0.9981, 0.017], ["C", 0.1695, 0.1663, 0.0147], ["C", 0.3342, 0.4981, 0.0113], ["C", 0.5002, 0.8318, 0.0133], ["C", 0.5003, 0.3323, 0.0148], ["C", 0.6672, 0.6661, 0.0143], ["C", 0.8346, 0.0005, 0.0134], ["C", 0.6658, 0.1685, 0.0145], ["C", 0.8338, 0.4999, 0.0142], ["C", 0.0042, 0.8371, 0.0139], ["C", 0.0022, 0.3328, 0.0132], ["Si", 0.1665, 0.6661, 0.0561], ["Si", 0.3335, 0.9992, 0.058], ["Si", 0.1667, 0.1668, 0.0568], ["Si", 0.3329, 0.4995, 0.0554], ["Si", 0.4995, 0.8327, 0.0562], ["Si", 0.5001, 0.3332, 0.0571], ["Si", 0.6662, 0.6664, 0.0568], ["Si", 0.8337, 0.0004, 0.0561], ["Si", 0.6666, 0.1673, 0.0567], ["Si", 0.8336, 0.4995, 0.0566], ["Si", 0.0011, 0.8345, 0.0567], ["Si", 0.0008, 0.3334, 0.0558], ["C", 0.1667, 0.5, 0.0706], ["C", 0.3333, 0.8333, 0.0706], ["C", 0.1667, 1.0, 0.0706], ["C", 0.3333, 0.3333, 0.0706], ["C", 0.5, 0.6667, 0.0706], ["C", 0.5, 0.1667, 0.0706], ["C", 0.6667, 0.5, 0.0706], ["C", 0.8333, 0.8333, 0.0706], ["C", 0.6667, 1.0, 0.0706], ["C", 0.8333, 0.3333, 0.0706], ["C", 0.0, 0.6667, 0.0706], ["C", 0.0, 0.1667, 0.0706], ["Si", 0.1667, 0.5, 0.1132], ["Si", 0.3333, 0.8333, 0.1132], ["Si", 0.1667, 1.0, 0.1132], ["Si", 0.3333, 0.3333, 0.1132], ["Si", 0.5, 0.6667, 0.1132], ["Si", 0.5, 0.1667, 0.1132], ["Si", 0.6667, 0.5, 0.1132], ["Si", 0.8333, 0.8333, 0.1132], ["Si", 0.6667, 1.0, 0.1132], ["Si", 0.8333, 0.3333, 0.1132], ["Si", 0.0, 0.6667, 0.1132], ["Si", 0.0, 0.1667, 0.1132], ["C", 0.1667, 0.6667, 0.1273], ["C", 0.3333, 0.0, 0.1273], ["C", 0.1667, 0.1667, 0.1273], ["C", 0.3333, 0.5, 0.1273], ["C", 0.5, 0.8333, 0.1273], ["C", 0.5, 0.3333, 0.1273], ["C", 0.6667, 0.6667, 0.1273], ["C", 0.8333, 0.0, 0.1273], ["C", 0.6667, 0.1667, 0.1273], ["C", 0.8333, 0.5, 0.1273], ["C", 0.0, 0.8333, 0.1273], ["C", 0.0, 0.3333, 0.1273], ["Si", 0.1667, 0.6667, 0.1697], ["Si", 0.3333, 0.0, 0.1697], ["Si", 0.1667, 0.1667, 0.1697], ["Si", 0.3333, 0.5, 0.1697], ["Si", 0.5, 0.8333, 0.1697], ["Si", 0.5, 0.3333, 0.1697], ["Si", 0.6667, 0.6667, 0.1697], ["Si", 0.8333, 0.0, 0.1697], ["Si", 0.6667, 0.1667, 0.1697], ["Si", 0.8333, 0.5, 0.1697], ["Si", 0.0, 0.8333, 0.1697], ["Si", 0.0, 0.3333, 0.1697], ["C", 1.0, 0.5, 0.1838], ["C", 0.1667, 0.8333, 0.1838], ["C", 0.0, 0.0, 0.1838], ["C", 0.1667, 0.3333, 0.1838], ["C", 0.3333, 0.6667, 0.1838], ["C", 0.3333, 0.1667, 0.1838], ["C", 0.5, 0.5, 0.1838], ["C", 0.6667, 0.8333, 0.1838], ["C", 0.5, 1.0, 0.1838], ["C", 0.6667, 0.3333, 0.1838], ["C", 0.8333, 0.6667, 0.1838], ["C", 0.8333, 0.1667, 0.1838], ["Si", 1.0, 0.5, 0.2263], ["Si", 0.1667, 0.8333, 0.2263], ["Si", 0.0, 0.0, 0.2263], ["Si", 0.1667, 0.3333, 0.2263], ["Si", 0.3333, 0.6667, 0.2263], ["Si", 0.3333, 0.1667, 0.2263], ["Si", 0.5, 0.5, 0.2263], ["Si", 0.6667, 0.8333, 0.2263], ["Si", 0.5, 1.0, 0.2263], ["Si", 0.6667, 0.3333, 0.2263], ["Si", 0.8333, 0.6667, 0.2263], ["Si", 0.8333, 0.1667, 0.2263], ["C", 0.1667, 0.6667, 0.2405], ["C", 0.3333, 0.0, 0.2405], ["C", 0.1667, 0.1667, 0.2405], ["C", 0.3333, 0.5, 0.2405], ["C", 0.5, 0.8333, 0.2405], ["C", 0.5, 0.3333, 0.2405], ["C", 0.6667, 0.6667, 0.2405], ["C", 0.8333, 0.0, 0.2405], ["C", 0.6667, 0.1667, 0.2405], ["C", 0.8333, 0.5, 0.2405], ["C", 0.0, 0.8333, 0.2405], ["C", 0.0, 0.3333, 0.2405], ["H", 0.1667, 0.6667, 0.2645], ["H", 0.3333, 0.0, 0.2645], ["H", 0.1667, 0.1667, 0.2645], ["H", 0.3333, 0.5, 0.2645], ["H", 0.5, 0.8333, 0.2645], ["H", 0.5, 0.3333, 0.2645], ["H", 0.6667, 0.6667, 0.2645], ["H", 0.8333, 0.0, 0.2645], ["H", 0.6667, 0.1667, 0.2645], ["H", 0.8333, 0.5, 0.2645], ["H", 0.0, 0.8333, 0.2645], ["H", 0.0, 0.3333, 0.2645], ["O", 0.9865, 0.046, 0.731], ["O", 0.5602, 0.2652, 0.8563], ["Lu", 0.357, 0.1781, 0.8808], ["Lu", 0.1489, 0.1471, 0.6866], ["O", 0.2848, 0.3116, 0.8604], ["Lu", 0.034, 0.3727, 0.7864], ["O", 0.1583, 0.2948, 0.9615], ["O", 0.4211, 0.1744, 0.773], ["O", 0.6157, 0.117, 0.7659], ["O", 0.9978, 0.5405, 0.8065], ["O", 0.9756, 0.1516, 0.9202], ["P", 0.3332, 0.6839, 0.6866], ["O", 0.5207, 0.4844, 0.7599], ["O", 0.9553, 0.6654, 0.6957], ["O", 0.2677, 0.5352, 0.6987], ["O", 0.9901, 0.4978, 0.9624], ["O", 0.1248, 0.8072, 0.6507], ["O", 0.1531, 0.301, 0.6538], ["O", 0.3164, 0.6664, 0.9614], ["P", 0.8169, 0.8634, 0.841], ["O", 0.8761, 0.4236, 0.7605], ["O", 0.8133, 0.8068, 0.9222], ["O", 0.5435, 0.6721, 0.9169], ["O", 0.0139, 0.5372, 0.6541], ["O", 0.7403, 0.213, 0.8285], ["Lu", 0.6975, 0.1673, 0.6815], ["O", 0.4018, 0.4769, 0.8162], ["Lu", 0.6862, 0.0116, 0.8052], ["Lu", 0.6329, 0.328, 0.7544], ["P", 0.9074, 0.556, 0.7813], ["O", 0.206, 0.7381, 0.8853], ["O", 0.7201, 0.5374, 0.9229], ["O", 0.8243, 0.6959, 0.6493], ["Lu", 0.3113, 0.4493, 0.7374], ["O", 0.8222, 0.1454, 0.7178], ["O", 0.8802, 0.1322, 0.7733], ["O", 0.8349, 0.4408, 0.8581], ["P", 0.3461, 0.0069, 0.9509], ["P", 0.6241, 0.5882, 0.7343], ["O", 0.6744, 0.9375, 0.9126], ["O", 0.4426, 0.9819, 0.8054], ["O", 0.1397, 0.3989, 0.8307], ["P", 0.2899, 0.85, 0.8598], ["O", 0.7224, 0.2075, 0.8859], ["Lu", 0.9707, 0.8298, 0.7308], ["Lu", 0.8682, 0.2696, 0.9211], ["O", 0.231, 0.5407, 0.7702], ["O", 0.3436, 0.6806, 0.6521], ["Lu", 0.5447, 0.7724, 0.8723], ["O", 0.2618, 0.9743, 0.8588], ["Lu", 0.15, 0.6381, 0.9294], ["O", 0.071, 0.3005, 0.7406], ["O", 0.3246, 0.2914, 0.7107], ["O", 0.1639, 0.9639, 0.7056], ["P", 0.852, 0.6906, 0.9316], ["P", 0.061, 0.6768, 0.673], ["Lu", 0.5108, 0.3634, 0.6831], ["O", 0.8446, 0.6852, 0.966], ["P", 0.2975, 0.438, 0.8424], ["O", 0.5453, 0.1958, 0.7101], ["Lu", 0.0647, 0.5347, 0.8573], ["O", 0.4513, 0.8169, 0.7012], ["O", 0.3447, 0.1386, 0.9665], ["O", 0.0229, 0.0231, 0.9628], ["O", 0.7555, 0.5243, 0.7902], ["O", 0.5246, 0.6025, 0.7126], ["O", 0.33, 0.1684, 0.655], ["O", 0.2055, 0.1506, 0.9207], ["O", 0.2051, 0.8663, 0.964], ["O", 0.3527, 0.0084, 0.9182], ["O", 0.5118, 0.5071, 0.6514], ["Lu", 0.3642, 0.9792, 0.7041], ["O", 0.9985, 0.7012, 0.7655], ["O", 0.6587, 0.3486, 0.9628], ["O", 0.5027, 0.012, 0.6556], ["O", 0.3397, 0.5736, 0.862], ["O", 0.6704, 0.3291, 0.6539], ["O", 0.6658, 0.8239, 0.9638], ["O", 0.4784, 0.0028, 0.9651], ["O", 0.8153, 0.8672, 0.806], ["O", 0.4498, 0.8979, 0.8625], ["O", 0.6913, 0.8355, 0.6503], ["O", 0.2021, 0.7194, 0.6917], ["O", 0.9883, 0.7127, 0.9192], ["P", 0.664, 0.8122, 0.9291], ["P", 0.8223, 0.8288, 0.6632], ["O", 0.6832, 0.4964, 0.7192], ["O", 0.74, 0.9536, 0.8494], ["O", 0.3552, 0.9228, 0.7533], ["O", 0.5266, 0.7821, 0.7962], ["P", 0.093, 0.1557, 0.939], ["Lu", 0.6192, 0.6423, 0.8002], ["Lu", 0.3182, 0.7468, 0.7896], ["O", 0.2218, 0.7456, 0.8323], ["O", 0.7391, 0.7216, 0.7505], ["O", 0.9664, 0.9674, 0.651], ["O", 0.5259, 0.4865, 0.9628], ["P", 0.7115, 0.2814, 0.8568], ["O", 0.8111, 0.1707, 0.9642], ["O", 0.9509, 0.8992, 0.8569], ["O", 0.6819, 0.7029, 0.8479], ["P", 0.4537, 0.0516, 0.7751], ["P", 0.5889, 0.4152, 0.9416], ["P", 0.9316, 0.1489, 0.7401], ["O", 0.0466, 0.456, 0.9025], ["O", 0.8368, 0.1588, 0.651], ["O", 0.8225, 0.8281, 0.696], ["O", 0.492, 0.3154, 0.919]]}, "definitions": "The barrier for holes is the channel's valence edge less the insulator's, and that for electrons is the insulator's conduction edge less the channel's. By our own rule, the glass's valence edge passes over one filled level for every 20 anions, which in oxides usually puts it 0.2 to 0.7 eV under the highest, and with nitrogen can put it further. Its conduction edge passes over up to as many empty levels that are spread over fewer than ten atoms.", "run_times": ["r²SCAN and HSE06 on the channel's crystal (8 atoms): 8 s on 16 vCPUs (Intel Xeon).", "melt, quench and vibrations of the glass with PET-MAD, 6 runs (108 atoms): 1,271 to 2,222 s each on 4 vCPUs (AMD EPYC, Intel Xeon).", "r²SCAN relaxation of the glass in the DFT code, 6 runs (108 atoms): 441 to 1,152 s each on 16 vCPUs (AMD EPYC, Intel Xeon).", "levels of the glass in the DFT code, once with HSE06 and twice with dielectric-dependent PBE0, 6 runs (108 atoms): 359 to 1,493 s each on 16 vCPUs (AMD EPYC, Intel Xeon).", "melt and quench of the insulator on the channel with PET-MAD, 10 runs (276 atoms): 870 to 1,468 s each on 16 vCPUs (AMD EPYC, Intel Xeon).", "r²SCAN relaxation of the stack in the DFT code, 10 runs (372 atoms): 247 to 633 s each on 16 vCPUs (AMD EPYC, Intel Xeon)."]}